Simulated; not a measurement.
{"formula": "Ag2Cr2SnS6", "space_group": "C2/m", "property": "infrared spectrum", "method": {"name": "r²SCAN, from the harmonic vibrations at Γ and the Born charges, with those charges from Berry phases, and with the electronic permittivity in PBEsol+U (U = 2.8 eV on Cr)", "program": "dft", "known_error": "In our tests of r²SCAN on 200 measured infrared and Raman lines of 41 crystals, half of the frequencies were within 1.6% and nine in ten within 7%, soft ones worst, but no intensity was compared with a measurement; none of those tests was on a magnet."}, "notes": ["By symmetry, the optical modes are 7Ag + 8Bg, seen in Raman spectra alone; and 6Au + 9Bu, seen in infrared spectra alone.", "Only a few kinds of bond are examined in naming a mode's motion, so it may also stretch others.", "The magnetic order has less symmetry than the atoms, and the modes are averaged over its domains, so any splitting that it causes is left out.", "The lines are at their harmonic, transverse frequencies. Stability away from Γ wasn't calculated. Intensities are areas, averaged over directions and for a mole of the formula as it's written. A relative one has the largest as 100, and is null where symmetry forbids the line. Brackets give the direction of the field that is absorbed. Only the main shares of the kinetic energy are given.", "The values leave out spin–orbit coupling.", "The remaining notes are on the crystal's structure and ground state.", "r²SCAN can choose the wrong magnetic order, or give one to a crystal that really has none."], "caution": "Some of these results are doubtful; see the notes after them.", "values": {"infrared_active_lines": 15, "strongest_line_cm-1": 316, "its_intensity_km_per_mol": 758, "total_intensity_km_per_mol": 2351, "highest_polar_longitudinal_frequency_cm-1": 405, "lines": [{"frequency_cm-1": 28, "symmetry": "Bg", "relative_intensity": null, "raman_active": true, "kinetic_energy": "Ag 99%"}, {"frequency_cm-1": 38, "symmetry": "Ag", "relative_intensity": null, "raman_active": true, "kinetic_energy": "Ag 100%"}, {"frequency_cm-1": 51, "symmetry": "Bu (⊥ b)", "relative_intensity": 0, "raman_active": false, "kinetic_energy": "Ag 64%"}, {"frequency_cm-1": 54, "symmetry": "Au (∥ b)", "relative_intensity": 0, "raman_active": false, "kinetic_energy": "Ag 65%"}, {"frequency_cm-1": 103, "symmetry": "Bu (⊥ b)", "relative_intensity": 2, "raman_active": false, "kinetic_energy": "Sn 64%, S 16%, Cr 16%"}, {"frequency_cm-1": 120, "symmetry": "Bg", "relative_intensity": null, "raman_active": true, "kinetic_energy": "Ag 79%, S 18%"}, {"frequency_cm-1": 145, "symmetry": "Bu (⊥ b)", "relative_intensity": 17, "raman_active": false, "kinetic_energy": "Sn 38%, S 32%, Ag 16%"}, {"frequency_cm-1": 166, "symmetry": "Bg", "relative_intensity": null, "raman_active": true, "kinetic_energy": "Cr 57%, S 42%"}, {"frequency_cm-1": 166, "symmetry": "Au (∥ b)", "relative_intensity": 20, "raman_active": false, "kinetic_energy": "Sn 57%, S 24%, Cr 20%"}, {"frequency_cm-1": 192, "symmetry": "Bu (⊥ b)", "relative_intensity": 8, "raman_active": false, "kinetic_energy": "S 29%, Ag 28%, Cr 22%"}, {"frequency_cm-1": 223, "symmetry": "Ag", "relative_intensity": null, "raman_active": true, "kinetic_energy": "Cr 53%, S 47%"}, {"frequency_cm-1": 230, "symmetry": "Bg", "relative_intensity": null, "raman_active": true, "kinetic_energy": "S 61%, Cr 37%"}, {"frequency_cm-1": 236, "symmetry": "Bg", "relative_intensity": null, "raman_active": true, "kinetic_energy": "S 68%, Cr 29%"}, {"frequency_cm-1": 238, "symmetry": "Ag", "relative_intensity": null, "raman_active": true, "kinetic_energy": "S 97%"}, {"frequency_cm-1": 253, "symmetry": "Bu (⊥ b)", "relative_intensity": 0, "raman_active": false, "kinetic_energy": "S 88%"}, {"frequency_cm-1": 267, "symmetry": "Ag", "relative_intensity": null, "raman_active": true, "kinetic_energy": "S 100%"}, {"frequency_cm-1": 276, "symmetry": "Ag", "relative_intensity": null, "raman_active": true, "kinetic_energy": "S 100%"}, {"frequency_cm-1": 277, "symmetry": "Au (∥ b)", "relative_intensity": 1, "raman_active": false, "kinetic_energy": "S 99%", "motion": "stretches Cr–S"}, {"frequency_cm-1": 281, "symmetry": "Bu (⊥ b)", "relative_intensity": 8, "raman_active": false, "kinetic_energy": "S 77%"}, {"frequency_cm-1": 285, "symmetry": "Au (∥ b)", "relative_intensity": 36, "raman_active": false, "kinetic_energy": "S 87%"}, {"frequency_cm-1": 288, "symmetry": "Bg", "relative_intensity": null, "raman_active": true, "kinetic_energy": "S 59%, Cr 41%", "motion": "stretches Cr–S"}, {"frequency_cm-1": 301, "symmetry": "Bg", "relative_intensity": null, "raman_active": true, "kinetic_energy": "S 73%, Cr 24%", "motion": "stretches Cr–S"}, {"frequency_cm-1": 309, "symmetry": "Au (∥ b)", "relative_intensity": 87, "raman_active": false, "kinetic_energy": "S 53%, Cr 47%", "motion": "stretches Cr–S"}, {"frequency_cm-1": 311, "symmetry": "Ag", "relative_intensity": null, "raman_active": true, "kinetic_energy": "S 57%, Cr 43%", "motion": "stretches Cr–S"}, {"frequency_cm-1": 316, "symmetry": "Bu (⊥ b)", "relative_intensity": 100, "raman_active": false, "kinetic_energy": "S 52%, Cr 44%", "motion": "stretches Cr–S"}, {"frequency_cm-1": 330, "symmetry": "Bu (⊥ b)", "relative_intensity": 7, "raman_active": false, "kinetic_energy": "S 65%, Cr 25%", "motion": "stretches Cr–S"}, {"frequency_cm-1": 355, "symmetry": "Au (∥ b)", "relative_intensity": 0, "raman_active": false, "kinetic_energy": "S 95%", "motion": "stretches Ag–S"}, {"frequency_cm-1": 372, "symmetry": "Bg", "relative_intensity": null, "raman_active": true, "kinetic_energy": "S 80%", "motion": "stretches Ag–S and Cr–S"}, {"frequency_cm-1": 379, "symmetry": "Ag", "relative_intensity": null, "raman_active": true, "kinetic_energy": "S 99%", "motion": "stretches Ag–S"}, {"frequency_cm-1": 398, "symmetry": "Bu (⊥ b)", "relative_intensity": 23, "raman_active": false, "kinetic_energy": "S 67%, Cr 24%", "motion": "stretches Cr–S and Ag–S"}]}, "structure": {"cell": {"a": 6.195, "b": 10.811, "c": 7.667, "beta": 106.62}, "sites": [["Ag", "4g", 0, 0.177, 0], ["Cr", "4h", 0, 0.3392, 0.5], ["Sn", "2c", 0, 0, 0.5], ["S", "4i", 0.4112, 0, 0.6828], ["S", "8j", 0.1118, 0.1767, 0.3201]], "relaxed_in": "r²SCAN", "starting_structure": "a calculated one from the Alexandria database"}, "ground_state": {"method": "r²SCAN", "program": "dft", "energy_above_hull_meV_per_atom": 41, "magnetic_order": "antiferromagnetic"}, "notes_on_the_results": {"notes": ["Those differ slightly, which adds to the error of any difference between the runs, and can by itself fail a check.", "HSE06 gave no electronic permittivity. The response to a field didn't converge with the k-points of our usual mesh, and no finer one was run. So PBEsol stood in for HSE06, with a U of 2.8 eV on Cr. In our tests PBEsol+U's value was 8 to 34% above HSE06's in seven magnets, and 81% in one with a narrow gap, so it doesn't compare well with another crystal's in HSE06.", "The second strongest line, at 309 cm⁻¹, is 87% as strong as the strongest, so a small error could make them change places.", "The Born charges, as means over directions and each element's atoms, are 0.56 for Ag, 1.98 for Cr, 3.91 for Sn and −1.50 for S. A line's dipole needn't follow from the mean Born charges, since their principal values run from 0.33 to 0.97 for Ag, from 0.69 to 2.66 for Cr, from 1.74 to 5.01 for Sn and from −2.07 to −0.74 for S.", "The remaining notes are on the crystal's structure and ground state.", "In its magnetic order, a distortion strains the crystal by up to 1.9% and shifts atoms by up to 0.05 Å, which is averaged out in the structure that is given.", "Without a U, the gap in r²SCAN of a compound with moments on an open d shell can be several times too narrow."]}, "run_times": {"this_property": ["r²SCAN finite-difference Γ-point phonons with their ground state (22 atoms, 36 k-points, spin-polarised): 19 min on 16 vCPUs (Intel Xeon).", "r²SCAN single point with Berry-phase polarisation, 34 runs (22 atoms, 60 k-points, spin-polarised): 40 s to 2.0 min each on 16 vCPUs, summing to 45 min.", "HSE06 single point (22 atoms, 12 k-points, spin-polarised): 73 s on 16 vCPUs (Intel Xeon).", "HSE06 DFPT permittivity and Born charges with their ground state (22 atoms, 12 k-points, spin-polarised): 41 min on 32 vCPUs (Intel Xeon).", "PBEsol+U single point, 2 runs (22 atoms, spin-polarised): 10 s (24 k-points) and 23 s (90 k-points) on 16 vCPUs.", "PBEsol+U single point with band energies, 3 runs (22 atoms, 90 k-points, spin-polarised): from 71 s (bands at 110 k-points) to 90 s (bands at 53 k-points) on 16 vCPUs (Intel Xeon), summing to 3.9 min.", "PBEsol+U DFPT permittivity and Born charges with their ground state (22 atoms, 12 k-points, spin-polarised): 2.7 min on 16 vCPUs (Intel Xeon).", "PBEsol+U DFPT permittivity and Born charges with their ground state (22 atoms, 36 k-points, further k-points of its own for the field's response, spin-polarised): 1.9 min on 16 vCPUs (Intel Xeon).", "Together these used 42 vCPU-hours."]}}